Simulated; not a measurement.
{"formula": "Rb2PbHf3O8", "space_group": "R3m", "property": "spin–orbit splittings at the band edges", "method": {"name": "r²SCAN with spin–orbit coupling", "program": "dft", "known_error": "In our tests on 11 semiconductors with no atom heavier than tellurium, r²SCAN's split-off energies were typically 5% under the measured ones (in Carrier and Wei, arXiv:cond-mat/0403409), while its gaps are usually too narrow, and its spin splittings have had only one test against measurement (Sakano et al., arXiv:1205.3005)."}, "notes": ["The bands, and so the gap, were made self-consistent with spin–orbit coupling, with no atom moved.", "Coordinates of k are in the reciprocal axes of the conventional cell.", "The remaining notes are on the crystal's structure and ground state.", "The gap in r²SCAN is typically 20 to 30% too narrow, by our tests.", "With spin–orbit coupling a gap in r²SCAN is usually too narrow, so it needn't be nearer the real one than the gap without."], "values": {"r²SCAN_gap_without_the_coupling_eV": 4.2, "r²SCAN_gap_with_the_coupling_eV": 3.96, "valence_top_at": "near k = (0, 0.19, 1.47)", "conduction_bottom_at": "near k = (0.03, 0, 1.49)", "valence_spin_splitting_meV": 12, "conduction_spin_splitting_meV": 12, "conduction_spin_splitting_coefficient_α_eV_Å": 0.2}, "structure": {"cell": {"a": 6.445, "c": 20.487}, "sites": [["Rb", "3a", 0, 0, 0], ["Rb", "3a", 0, 0, 0.3646], ["Pb", "3a", 0, 0, 0.6024], ["Hf", "9b", 0.1695, 0.8305, 0.8303], ["O", "3a", 0, 0, 0.2199], ["O", "3a", 0, 0, 0.7835], ["O", "9b", 0.1479, 0.8521, 0.1141], ["O", "9b", 0.1774, 0.8226, 0.5534]], "relaxed_in": "r²SCAN", "starting_structure": "a calculated one from the Alexandria database"}, "ground_state": {"method": "r²SCAN", "program": "dft", "energy_above_hull_meV_per_atom": 62, "magnetic_order": "none"}, "notes_on_the_results": {"notes": ["Without the coupling, neither edge is a threefold level that lies clear of the other bands, so no split-off energy is given.", "Spins at the valence edge: the band's two branches lie 12 meV apart. The edge is a valley away from the k-points at which time reversal makes them meet, so it has no linear coefficient. Of such points the band comes nearest to the edge at the zone-boundary point k = (0, 0.5, 1), 42 meV lower, near which its branches part by 2αk, with α of 0.06 eV Å roughly across [1 2 0] and next to nothing along it.", "Spins at the conduction edge: the band's two branches lie 12 meV apart. The edge lies 0.032 Å⁻¹ from the zone-boundary point k = (0, 0, 1.5), where time reversal makes them meet, and 1.3 meV lower than the band there. Near that point they part by 2αk, with a linear coefficient α of 0.20 eV Å across [0 0 1] and next to nothing along it. The spins circle round the point at right angles to k, in Rashba's pattern. Their component along any one axis makes up at most 50% of their squared length, with each direction of k weighted by its splitting squared. Rashba's pattern makes up 100% of the spins' squared length, with the same weights."]}, "run_times": {"this_property": ["r²SCAN+SOC single point with band energies (14 atoms, 50 k-points, with a search for the band edges over many further k-points): 62 s on 16 vCPUs (Intel Xeon)."]}}